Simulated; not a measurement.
{"formula": "Tl2FeSnF6", "space_group": "Pmmn", "property": "magnetic ordering temperature, exchange couplings and magnons", "method": {"name": "r²SCAN+U (U = 2.5 eV on Fe) fit to collinear orders' energies, with a classical Monte Carlo", "program": "The DFT code and UppASD 6.0.2", "known_error": "On oxides and fluorides with a U it was mostly too low, and came within a quarter of the measured ordering temperature for 7 of 9 in our first test but only 1 of 11 in a second, where it gave 0.1 to 2 times the measured one, and it was far too high for a ferromagnetic iodide."}, "notes": ["These values belong to the calculated collinear order, which may well not be the real one, and another order would have others.", "The couplings are from the energies of collinear orders, with the relaxed crystal held. 17 runs were made, in cells of up to 40 atoms. The k-meshes have 12 to 24 points.", "The model leaves out anisotropy, which can hold a collinear order against a small gain.", "The Curie–Weiss temperature is much rougher than an ordering temperature, and can have the wrong sign where couplings compete.", "A coupling's neighbours are the number of such pairs that an atom of its first site has, on average.", "With the same couplings, quantum spins S would have mean-field and Curie–Weiss temperatures (S + 1)/S times as large as these classical ones.", "With a U the couplings and magnons may still be too strong. Classical spins order too low, which can hide that in the temperature.", "The values leave out spin–orbit coupling.", "The remaining notes are on the crystal's structure and ground state.", "In our tests on five chlorides and bromides, the gap in r²SCAN with a U was up to 1.5 eV too narrow. We have tested no fluoride, whose gap may be several eV too narrow.", "With spin–orbit coupling a gap in r²SCAN+U is usually too narrow, so it needn't be nearer the real one than the gap without.", "r²SCAN+U can choose the wrong magnetic order, or give one to a crystal that really has none."], "caution": "Some of these results are doubtful; see the notes after them.", "values": {"neel_temperature_K": null, "mean_field_temperature_K": null, "curie_weiss_temperature_K": -3.9, "model_keeps_the_order": false, "magnon_bandwidth_meV": null, "mean_spins_with_what_they_induce_μB": {"Fe": 4.0}, "chief_couplings": [{"pair": "Fe–Fe", "distance_Å": 5.83, "neighbours": 4, "spins": "half opposed", "J_meV": -0.03}, {"pair": "Fe–Fe", "distance_Å": 6.04, "neighbours": 2, "spins": "parallel", "J_meV": -0.04}, {"pair": "Fe–Fe", "distance_Å": 6.84, "neighbours": 4, "spins": "half opposed", "J_meV": -0.07}, {"pair": "Fe–Fe", "distance_Å": 7.05, "neighbours": 2, "spins": "opposed", "J_meV": -0.04}, {"pair": "Fe–Fe", "distance_Å": 8.49, "neighbours": 2, "spins": "opposed", "J_meV": -0.06}, {"pair": "Fe–Fe", "distance_Å": 9.28, "neighbours": 4, "spins": "opposed", "J_meV": -0.09}]}, "structure": {"origin_choice": 2, "cell": {"a": 6.039, "b": 8.486, "c": 7.052}, "sites": [["Tl", "4e", 0.25, 0.5231, 0.2639], ["Fe", "2a", 0.25, 0.25, 0.8148], ["Sn", "2b", 0.25, 0.75, 0.7689], ["F", "4e", 0.25, 0.0032, 0.8535], ["F", "4f", -0.008, 0.25, 0.0185], ["F", "4f", 0.0075, 0.25, 0.6206]], "relaxed_in": "r²SCAN+U (U = 2.5 eV on Fe)", "starting_structure": "a calculated one from the Alexandria database"}, "ground_state": {"method": "r²SCAN+U", "program": "dft", "energy_above_hull_meV_per_atom": 62, "magnetic_order": "antiferromagnetic"}, "notes_on_the_results": {"notes": ["They are fitted to E = −Σ J e·e over pairs of unit vectors, so a positive J favours parallel spins. There are 6 couplings, out to 9.3 Å, which take in those of longer bonds. The fit misses the energies by 0.00 meV per spin, where those energies span 0.75 meV per spin.", "All of one atom's couplings add up to: Fe +0.49 meV. In such a sum each counts as positive where it favours this order. In the model, parallel spins lie 0.75 meV per spin above this order, with the structure held.", "Cooled in UppASD, the model ends in a spiral or canted state, 0.01 meV per spin below this order. That gain is 5.3% of the cooled state's energy. In that state the Fe–Fe pairs at 6.84 Å that are parallel in this order have a mean cosine of −0.34, and the Fe–Fe pairs at 6.84 Å that are opposed in this order have a mean cosine of −0.34.", "In a classical Monte Carlo (UppASD) the cooled state orders at 1.4 K, against 2.0 K in mean field. Since that state isn't the collinear order that was calculated, neither of its temperatures is given as a value. The order's stiffness depends on distant couplings, which stand in for all longer ones, so the Monte Carlo's figure is rough.", "The remaining notes are on the crystal's structure and ground state.", "The crystal's relaxation moved far from the starting structure.", "The ground state's band edges weren't searched for again with spin–orbit coupling, so its gap with that may be too wide."]}, "run_times": {"this_property": ["r²SCAN+U single point, 15 runs (40 atoms, spin-polarised): from 7 s (12 k-points) to 45 s (16 k-points) on 16 vCPUs, summing to 6.0 min.", "r²SCAN+U single point, 2 runs (20 atoms, 24 k-points, spin-polarised): 27 to 40 s each on 4 vCPUs (Intel Xeon).", "UppASD, classical Heisenberg Monte Carlo temperature scan with the model's ground state (4 spins and 36 couplings per cell, supercells of some thousands of spins): 28 s on 16 vCPUs (Intel Xeon).", "Together these used 1.8 vCPU-hours."]}}